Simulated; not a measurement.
{"formula": "BaCd2(PO4)2", "space_group": "R-3", "property": "Bader charges", "method": {"name": "r²SCAN, with Bader's analysis of the density", "program": "our DFT code", "known_error": "In our tests on over 100 crystals, our DFT code's and VASP's mean charges of an element differed by 0.01 e in the median, and by about 0.3 e at most, in perchlorates, where our DFT code's match a calculation with all the electrons."}, "notes": ["Sites are numbered by element in the order of the structure's list, and are given only where an element's atoms differ by 0.05 e or more.", "A Bader charge is not an oxidation state: in a salt it's usually smaller, and in an alloy it also counts how the atoms share the space.", "Our own script averages the atoms' charges, and gives any maximum of the density on a bond between two like atoms of a non-metal or metalloid to those atoms.", "The remaining notes are on the crystal's structure and ground state.", "The gap in r²SCAN is typically 20 to 30% too narrow, by our tests."], "structure": {"cell": {"a": 5.151, "c": 22.318}, "sites": [["Ba", "3a", 0, 0, 0], ["Cd", "6c", 0, 0, 0.1831], ["P", "6c", 0, 0, 0.4174], ["O", "6c", 0, 0, 0.3498], ["O", "18f", 0.0283, 0.4064, 0.2255]], "relaxed_in": "r²SCAN", "starting_structure": "a calculated one, made by putting other elements into a structure from the Materials Project or the Crystallography Open Database and relaxing it with the learned potential PET-OMat"}, "values": {"mean_charges_e": {"Ba": 1.7, "Cd": 1.4, "P": 3.84, "O": -1.52}, "charges_of_unlike_sites_e": {"O1": -1.56, "O2": -1.51}, "mean_basin_volumes_Å3": {"Ba": 23.8, "Cd": 13.8, "P": 2.9, "O": 14.2}}, "ground_state": {"method": "r²SCAN", "program": "our DFT code", "energy_above_hull_meV_per_atom": 17, "magnetic_order": "none"}, "run_times": {"this_property": ["Our DFT code, r²SCAN single point with Bader charges (13 atoms, 196 k-points): 22 s on 4 vCPUs (Intel Xeon)."]}}